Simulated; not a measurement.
{"formula": "MgSnF4", "space_group": "P-1", "property": "Mössbauer parameters", "of": {"nucleus": "119Sn"}, "method": {"name": "r²SCAN", "program": "dft", "known_error": "In our tests its isomer shifts missed 27 measured ones by 0.12 mm/s on average, and its splittings were typically a quarter off, and too large for tin(II)."}, "notes": ["The parameters are for atoms at rest. Velocities are for the γ ray of 23.87 keV. The splitting has the sign of eQVzz, for the excited level's tabulated quadrupole moment Q of −132 mb (Stone, IAEA, INDC(NDS)-0833, 2021).", "The isomer shift is against CaSnO₃ or SnO₂, from the density at the nucleus by a straight line that is fitted to the measured shifts of 27 sites. How well it ranks similar crystals hasn't been tested.", "Spin–orbit coupling is left out, which can move the gradients at and beside Sn. In our tests it moved some heavy elements' by next to nothing, and Bi's in Bi₂Se₃ by over half.", "The remaining notes are on the crystal's structure and ground state.", "The gap of a halide in r²SCAN is typically 25 to 35% too narrow, by our tests."], "caution": "The crystal's structure or ground state is in some doubt; see the notes after the results.", "values": {"sites": {"Sn": {"isomer_shift_mm_per_s": 3.82, "quadrupole_splitting_mm_per_s": 1.63, "Vzz_1e21_V_per_m2": -19.5, "asymmetry": 0.23, "Vzz_axis": "at 26° to its shortest bond (to F)"}}}, "structure": {"cell": {"a": 4.967, "b": 5.423, "c": 6.6, "alpha": 73.39, "beta": 71.06, "gamma": 89.87}, "sites": [["Mg", "1a", 0, 0, 0], ["Mg", "1e", 0.5, 0.5, 0], ["Sn", "2i", 0.231, 0.7337, 0.5722], ["F", "2i", 0.0183, 0.9669, 0.3066], ["F", "2i", 0.1864, 0.4475, 0.298], ["F", "2i", 0.2425, 0.3382, 0.8856], ["F", "2i", 0.3367, 0.8193, 0.8846]], "relaxed_in": "r²SCAN", "starting_structure": "a calculated one from the Alexandria database"}, "ground_state": {"method": "r²SCAN", "program": "dft", "energy_above_hull_meV_per_atom": 25, "magnetic_order": "none"}, "notes_on_the_results": {"notes": ["By Löwdin's projections, Sn's valence shell holds 1.79 s and 1.10 p electrons, of which the p orbital along the axis of Vzz holds 0.46 electrons, and the two across it 0.32 each on average. These counts move charge from anions to cations, so they compare only between sites with like neighbours, and to about 0.03 electron. In our tests an imbalance of under 0.2 electron followed the gradient poorly. In a few test crystals an s electron was worth about +3.6 mm/s of shift, and a p electron −0.4.", "The remaining notes are on the crystal's structure and ground state.", "Learned potentials relaxed some other structures of this formula and put them higher, and DFT didn't calculate them, so one may still be lower."]}, "run_times": {"this_property": ["r²SCAN single point with electric field gradients (12 atoms, 280 k-points): 8 s on 16 vCPUs (AMD EPYC).", "r²SCAN single point (12 atoms, 280 k-points): 10 s on 16 vCPUs (AMD EPYC).", "Together these used 4.8 vCPU-minutes."]}}